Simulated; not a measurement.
{"formula": "VCrGa", "space_group": "C2/m", "property": "relaxed structure and formation energy", "method": {"name": "r²SCAN", "program": "dft", "known_error": "On magnetic metals in our tests, it missed measured formation enthalpies by 0.08 eV per atom and volumes by 2% on average. Its competing phases and elements may have used any of our builds. Put on one zero, their energies agreed within 0.13 meV per atom in nine of ten, but about one magnetic run in fifty ended in another state."}, "notes": ["A learned potential took the relaxation's first steps, and DFT finished it. No distortion of lower symmetry was looked for, except any that an order of spins or orbitals brings, so the crystal may be unstable against one.", "The hull is built from a list of measured and predicted phases of these elements, in the same method. Most of those were relaxed by a learned potential and then loosely by DFT, which in a few left the potential's cell as it was.", "In our tests the cohesive energies of 22 transition metals missed by 0.4 eV per atom on average, and a compound carries its elements' errors in proportion.", "The states at the Fermi level are averaged over about 0.1 eV.", "The formation energy is relative to bcc V, antiferromagnetic bcc Cr and α-Ga.", "r²SCAN puts the magnetic metals Cr, Fe and Co too low in energy beside many of their compounds, so one that has been made can seem unstable, most of all where that element is among its competing phases. In our tests, the formation energies of CoSb, Co₂P, Zr₂Co, HfCo₂, FeGe, FeSi and Cr₃Si lay about 0.1 to 0.2 eV per atom above measured ones, but those of Pt's alloys with Cr or Fe (CrPt₃, FePt, FePt₃ and Fe₃Pt) lay about as far below.", "r²SCAN can give a metal moments that are too large, or that the real one lacks, and can choose the wrong order."], "values": {"formation_energy_eV_per_atom": -0.11, "energy_above_hull_meV_per_atom": 98, "cohesive_energy_eV_per_atom": 3.78, "band_gap_eV": 0.0, "states_at_fermi_level_per_eV_per_atom": 0.38, "unenhanced_sommerfeld_coefficient_mJ_per_K2_per_mol_of_atoms": 0.89, "density_g_per_cm3": 7.13, "volume_Å3_per_atom": 13.4, "magnetic_order": "antiferromagnetic", "kind_of_order_is_decided_in_this_method": true, "net_moment_μB_per_formula_unit": 0.0, "dimensions_of_bonding": 3, "is_polar": false, "nearest_neighbours_Å": {"Cr–Cr": 2.49, "V–Cr": 2.52, "Ga–Ga": 2.59}, "neighbours": {"V": "5 Cr (4 at 2.52 to 2.62 and 1 at 3.12 Å), 3 V (1 at 2.58 and 2 at 3.11 Å) and 6 Ga at 2.63 to 2.93 Å", "Cr": "1 Cr at 2.49 Å, 5 V (4 at 2.52 to 2.62 and 1 at 3.12 Å) and 6 Ga at 2.60 to 2.97 Å", "Ga": "2 Ga at 2.59 and 2.62 Å, 6 Cr at 2.60 to 2.97 Å and 6 V at 2.63 to 2.93 Å"}, "lowest_mixture_of_other_formulas": [{"formula": "VGa", "space_group": "P4/mmm", "share_of_atoms": 0.667, "formation_energy_eV_per_atom": -0.301, "structure_is_by_analogy": true}, {"formula": "Cr", "share_of_atoms": 0.333}], "energy_above_that_mixture_meV_per_atom": 91}, "structure": {"cell": {"a": 8.993, "b": 4.216, "c": 5.208, "beta": 125.5}, "sites": [["V", "4i", 0.1704, 0, 0.1087], ["Cr", "4i", 0.1638, 0, 0.599], ["Ga", "4i", 0.4973, 0, 0.7484]], "relaxed_in": "r²SCAN", "before_relaxation": {"source": "a calculated one from the Alexandria database", "space_group": "C2/m", "cell": {"a": 8.904, "b": 4.172, "c": 5.154, "beta": 124.95}, "sites": [["V", "4i", 0.1721, 0, 0.1104], ["Cr", "4i", 0.1612, 0, 0.5995], ["Ga", "4i", 0.4946, 0, 0.7459]]}}, "notes_on_the_results": {"notes": ["The crystal lies 98 meV per atom above another structure of this formula, one from Alexandria in space group I4mm. That structure has a formation energy of −0.208 eV per atom and 13.8 Å³ per atom, and is listed with 3 atoms in its primitive cell. On its own mesh of k-points, that structure's gap is 0.3 eV in r²SCAN (a full calculation may find another magnetic order, and a gap that differs by about 1 eV)."]}, "run_times": {"relaxation_and_ground_state": ["The learned potential PET-OMat, first guess at the structure, which DFT may not use (6 atoms): 7 s on 4 vCPUs (AMD EPYC).", "r²SCAN single point, 11 runs (6 atoms): from 18 s (576 k-points, light settings) to 92 s (576 k-points, spin-polarised, light settings) on 4 vCPUs (Intel Xeon), summing to 9.0 min.", "r²SCAN single point, 18 runs (12 atoms, spin-polarised): from 15 s to 53 s (both of those: 288 k-points, light settings) on 16 vCPUs (Intel Xeon), summing to 8.0 min.", "r²SCAN relaxation, 5 runs: from 14 s (6 atoms, 588 k-points, 7 steps) to 47 s (12 atoms, 252 k-points, spin-polarised, 8 steps) on 16 vCPUs, summing to 2.7 min.", "r²SCAN single point, 2 runs (6 atoms, spin-polarised, light settings): 2.4 min (576 k-points) and 2.6 min (560 k-points) on 4 vCPUs (Intel Xeon).", "r²SCAN single point with band energies (12 atoms, 540 k-points, bands at 382 k-points, spin-polarised): 46 s on 16 vCPUs (Intel Xeon).", "Together these used 4.0 vCPU-hours."]}}